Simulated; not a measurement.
{"material": "amorphous La₈₂Al₁₈ oxynitride with 22% N", "family": "amorphous high-κ oxides", "design": {"base": "La", "second": "Al", "second_percent": 18, "third": null, "third_percent": 0, "fourth": null, "fourth_percent": 0, "nitrogen": 22}, "nominal_atomic_percent": {"Al": 7.66, "La": 34.87, "N": 12.64, "O": 44.83}, "method": "One cell of this glass, which learned potentials quenched from the melt and DFT then relaxed. One cell's values scatter about the glass's. Springs kept the hot anions from pairing. So fast a quench leaves more disorder than a real glass has, and the composition may really crystallise or unmix. VASP then calculated the cells in r²SCAN+rVV10 at one k-point, without spin. A cell counts as relaxed if no force is over 0.15 eV/Å. A learned potential proposes how the ions follow a strain or a field, and directions in which it slides are pinned. That can leave one cell's modulus a fifth too high. The moduli are Voigt's averages, an upper bound. Neighbours are counted within 1.32 times the cation's usual distance to its three nearest anions, and their means are over the cations. The mean bond length averages each kind of bond's median. The formation energy is from the elements' crystals and molecules, whose runs had their own cutoff and k-meshes, with no correction. The electrons' responses are plain r²SCAN's. The spectrum is of independent electrons on a finer mesh, with the empty bands raised by HSE06's shift. Tauc's line is fitted where α is 30,000 to 200,000 per cm, and no gap is given where it ends well below the cells' lowest transitions. The index is at 633 nm, from ε∞ in a finite field, with that spectrum's dispersion.", "check_against_measurements": {"summary": "Against measurements on dense films and bulk glasses of oxides and oxynitrides, this method's mean error, and its root-mean-square error in a change, were: density 1% low and 5% (45 cases); Young's modulus 18% low and 21% (29 cases); index 1% high and 3% (34 cases); dielectric constant κ 3% low and 37% (76 cases); Tauc gap 13% low and 23% (31 cases, and 1 with no value). Over amorphous materials of all sorts, they were 1% high and 2% for 50 bond lengths, and 1% high and 13% for 53 coordination numbers. No formation energy or thermal conductivity was compared.", "properties": {"density": {"bar": "met", "least_change_taken_as_resolved": "12%"}, "Young's modulus": {"bar": "missed, with an error in a change of 21% (23% among films), against a bar of 11% and 64% for predicting no change", "least_change_taken_as_resolved": "26%"}, "refractive index": {"bar": "missed, with an error in a change of 4.1% among films, against a bar of 3.5% and 19% for predicting no change", "least_change_taken_as_resolved": "7%"}, "dielectric constant κ": {"bar": "missed, with an error in a change of 37% (45% among films), against a bar of 15% and 90% for predicting no change", "least_change_taken_as_resolved": "57%"}, "Tauc gap": {"bar": "missed, with an error in a change of 23%, against a bar of 9% and 39% for predicting no change", "least_change_taken_as_resolved": "26%"}, "mean bond length": {"bar": "missed, with an error in a change of 2.7% among films, against a bar of 2% and 22% for predicting no change", "least_change_taken_as_resolved": "4%"}, "mean coordination number": {"bar": "missed, with an error in a change of 13% (15% among films), against a bar of 10% and 69% for predicting no change", "least_change_taken_as_resolved": "17%"}}}, "known_limit": "In the comparison with measurements, five of nine films with much La or Zr had a calculated κ of 1.6 to 1.8 times the measured one, though two of LaLuO₃ had a third too little. So a rise in κ that comes from adding either may not be real.", "atoms_in_the_cell": {"Al": 8, "La": 35, "N": 13, "O": 45}, "density_g_per_cm3": 5.893, "youngs_modulus_gpa": 74.005, "mean_coordination": 5.744, "mean_bond_length_angstrom": 2.392, "formation_energy_ev_per_atom": -3.045, "static_dielectric_constant": 28.556, "refractive_index": 2.213, "tauc_gap_ev": 3.225, "bulk_modulus_gpa": 84.676, "shear_modulus_gpa": 27.321, "electronic_dielectric_constant": 4.641, "hse06_gap_between_levels_at_gamma_ev": 2.91, "failures": [], "structure_from_the_learned_potential": {"cubic_cell_side_angstrom": 11.935, "positions_angstrom": {"Al": [[5.233, 7.322, 9.825], [8.715, 0.877, 9.832], [8.695, 10.4, 7.976], [9.772, 4.806, 0.275], [6.534, 5.325, 11.113], [7.111, 6.109, 7.789], [6.031, 8.812, 7.463], [5.468, 11.608, 3.021]], "La": [[6.709, 11.841, 5.942], [1.167, 7.0, 5.517], [2.813, 0.811, 8.806], [9.44, 4.46, 9.144], [8.14, 8.114, 10.841], [3.817, 2.491, 5.875], [2.791, 5.182, 8.3], [1.988, 8.803, 2.345], [10.429, 7.882, 2.043], [3.319, 11.207, 0.25], [11.385, 10.245, 4.992], [3.633, 6.187, 0.401], [10.956, 8.383, 7.905], [4.765, 2.897, 2.375], [0.588, 3.216, 5.888], [9.964, 2.414, 3.041], [4.599, 6.165, 4.778], [5.655, 8.694, 1.772], [11.403, 2.323, 11.445], [8.154, 8.447, 4.673], [0.904, 0.558, 2.398], [7.372, 2.327, 0.302], [11.303, 10.577, 10.909], [7.442, 5.603, 2.289], [9.764, 5.569, 5.853], [3.265, 2.875, 11.43], [6.044, 2.808, 8.808], [0.731, 4.992, 2.357], [3.143, 10.57, 5.184], [6.149, 11.028, 10.176], [0.631, 6.435, 10.55], [8.487, 10.931, 1.611], [7.202, 3.435, 5.145], [9.996, 1.103, 6.935], [2.674, 9.069, 8.618]], "N": [[1.343, 10.676, 3.731], [11.078, 4.614, 10.922], [5.08, 3.879, 4.406], [8.221, 2.648, 9.894], [5.533, 4.018, 11.92], [6.243, 8.722, 9.27], [7.933, 5.957, 4.583], [3.466, 7.14, 9.55], [7.803, 0.024, 8.419], [3.605, 2.961, 8.294], [2.503, 4.944, 5.824], [10.197, 10.71, 6.956], [8.293, 5.6, 11.488]], "O": [[0.358, 7.388, 3.379], [5.817, 6.962, 11.513], [11.436, 4.522, 4.458], [7.505, 4.457, 7.298], [1.174, 9.136, 6.614], [9.746, 9.669, 3.423], [0.127, 2.817, 1.866], [11.443, 1.375, 4.866], [3.63, 8.635, 0.656], [6.177, 0.685, 1.78], [10.648, 3.499, 7.171], [1.135, 10.719, 0.717], [1.581, 1.308, 10.747], [8.789, 6.658, 8.125], [2.49, 0.576, 6.503], [9.379, 9.483, 9.359], [6.166, 5.709, 9.311], [7.516, 9.593, 6.802], [2.259, 4.781, 10.669], [10.357, 0.484, 1.808], [5.188, 6.495, 2.49], [4.909, 1.213, 10.336], [10.4, 7.783, 5.634], [8.131, 0.182, 11.37], [3.079, 1.298, 1.451], [1.228, 6.817, 0.831], [7.564, 3.232, 2.738], [0.489, 8.948, 9.758], [6.045, 7.134, 6.788], [10.201, 5.582, 1.81], [7.987, 7.9, 2.272], [4.67, 9.81, 6.932], [6.765, 10.478, 3.603], [4.848, 0.515, 4.451], [3.066, 7.991, 4.404], [6.879, 9.756, 0.119], [9.897, 9.338, 0.292], [0.519, 6.384, 8.019], [9.522, 3.095, 0.77], [3.591, 10.744, 9.897], [10.496, 0.692, 9.802], [2.957, 4.31, 1.674], [4.19, 10.507, 2.52], [5.926, 1.962, 6.668], [8.426, 1.32, 5.235]]}}, "structure_relaxed_by_dft": {"cubic_cell_side_angstrom": 11.899, "positions_angstrom": {"Al": [[5.243, 7.28, 9.742], [8.665, 0.892, 9.842], [8.652, 10.382, 8.007], [9.749, 4.822, 0.264], [6.544, 5.323, 11.044], [7.169, 6.129, 7.718], [6.029, 8.832, 7.419], [5.425, 11.579, 3.019]], "La": [[6.66, 11.797, 5.926], [1.201, 7.098, 5.527], [2.748, 0.785, 8.751], [9.454, 4.466, 9.098], [8.101, 8.112, 10.885], [3.811, 2.506, 5.878], [2.634, 5.11, 8.277], [2.003, 8.724, 2.319], [10.432, 7.891, 2.157], [3.357, 11.145, 0.253], [11.315, 10.487, 5.003], [3.643, 6.144, 0.346], [10.894, 8.398, 7.883], [4.754, 2.905, 2.443], [0.591, 2.999, 5.779], [9.944, 2.369, 3.051], [4.594, 6.153, 4.773], [5.638, 8.661, 1.821], [11.331, 2.291, 11.439], [8.154, 8.428, 4.705], [0.884, 0.482, 2.326], [7.309, 2.327, 0.316], [11.261, 10.577, 10.911], [7.478, 5.587, 2.283], [9.876, 5.535, 5.782], [3.229, 2.828, 11.426], [6.001, 2.835, 8.821], [0.733, 4.933, 2.33], [3.073, 10.544, 5.168], [6.114, 11.009, 10.137], [0.579, 6.439, 10.566], [8.455, 10.889, 1.624], [7.211, 3.426, 5.152], [9.86, 1.126, 7.08], [2.656, 9.014, 8.649]], "N": [[1.313, 10.524, 3.681], [11.053, 4.588, 10.896], [5.091, 3.903, 4.456], [8.21, 2.667, 9.853], [5.511, 4.003, 11.78], [6.212, 8.718, 9.22], [8.036, 5.954, 4.567], [3.479, 7.042, 9.443], [7.763, 0.047, 8.418], [3.551, 2.936, 8.274], [2.397, 4.915, 5.782], [10.17, 10.729, 7.028], [8.282, 5.623, 11.452]], "O": [[0.423, 7.154, 3.386], [5.811, 6.944, 11.443], [11.198, 4.152, 4.315], [7.544, 4.457, 7.271], [1.265, 9.226, 6.632], [9.704, 9.735, 3.459], [0.158, 2.746, 1.819], [11.404, 1.179, 4.711], [3.641, 8.601, 0.628], [6.132, 0.661, 1.752], [10.744, 3.416, 7.183], [1.164, 10.639, 0.678], [1.539, 1.261, 10.679], [8.846, 6.667, 8.053], [2.28, 0.715, 6.424], [9.318, 9.456, 9.381], [6.228, 5.726, 9.239], [7.535, 9.586, 6.793], [2.212, 4.762, 10.679], [10.364, 0.451, 1.614], [5.199, 6.451, 2.501], [4.895, 1.205, 10.347], [10.426, 7.781, 5.577], [8.098, 0.185, 11.354], [3.059, 1.263, 1.456], [1.266, 6.778, 0.82], [7.448, 3.211, 2.733], [0.465, 8.924, 9.758], [6.097, 7.165, 6.712], [10.193, 5.636, 1.768], [7.971, 7.914, 2.26], [4.744, 9.915, 6.857], [6.711, 10.455, 3.622], [4.806, 0.576, 4.414], [3.113, 8.018, 4.426], [6.805, 9.756, 0.153], [9.893, 9.256, 0.324], [0.456, 6.434, 8.018], [9.448, 3.149, 0.819], [3.579, 10.717, 9.845], [10.435, 0.707, 9.754], [2.977, 4.284, 1.693], [4.153, 10.461, 2.542], [5.9, 1.963, 6.683], [8.406, 1.33, 5.239]]}}, "run_times": ["melt and quench on the learned potential PET-MAD-S 1.6 (with VASP's single points, to correct its pressure), 6 runs (99 to 101 atoms): 5,460 to 7,966 s each on 4 vCPUs (AMD EPYC).", "r²SCAN+rVV10 relaxation in VASP, 6 runs (99 to 101 atoms): 488 to 1,892 s each on 16 vCPUs (AMD EPYC, Intel Xeon).", "r²SCAN response to a field in VASP, 4 runs (99 to 101 atoms): 3,264 to 10,540 s each on 16 vCPUs (AMD EPYC).", "r²SCAN response to a field in VASP (again, by damped steps, as the Born charges had missed their sum rule) (101 atoms): 3,063 s on 16 vCPUs (Intel Xeon).", "r²SCAN+rVV10 force constants in VASP, 4 runs (99 to 101 atoms): 1,080 to 3,743 s each on 16 vCPUs (AMD EPYC, Intel Xeon).", "r²SCAN+rVV10 elastic constants in VASP, 6 runs (99 to 101 atoms): 2,019 to 7,042 s each on 16 vCPUs (AMD EPYC).", "HSE06 levels in VASP, 4 runs (99 to 101 atoms): 434 to 574 s each on 16 vCPUs (AMD EPYC, Intel Xeon).", "r²SCAN optical spectrum in VASP, 4 runs (99 to 101 atoms): 1,564 to 2,718 s each on 16 vCPUs (AMD EPYC)."]}